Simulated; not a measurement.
{"formula": "AgPaVS4", "space_group": "Imma", "property": "Bader charges", "method": {"name": "r²SCAN, with Bader's analysis of the density", "program": "our DFT code", "known_error": "In our tests on over 100 crystals, our DFT code's and VASP's mean charges of an element differed by 0.01 e in the median, and by about 0.3 e at most, in perchlorates, where our DFT code's match a calculation with all the electrons."}, "notes": ["A Bader charge is not an oxidation state: in a salt it's usually smaller, and in an alloy it also counts how the atoms share the space.", "Our own script averages the atoms' charges, and gives any maximum of the density on a bond between two like atoms of a non-metal or metalloid to those atoms.", "The values leave out spin–orbit coupling.", "The remaining notes are on the crystal's structure and ground state.", "Few compounds of Pa have been made, so a missing competing phase is likelier than usual.", "With spin–orbit coupling a gap in r²SCAN is usually too narrow, so it needn't be nearer the real one than the gap without.", "r²SCAN can choose the wrong magnetic order, or give one to a crystal that really has none."], "caution": "The crystal's structure or ground state is in some doubt; see the notes after the results.", "structure": {"cell": {"a": 7.444, "b": 8.148, "c": 10.048}, "sites": [["Ag", "4e", 0, 0.25, 0.6743], ["Pa", "4a", 0, 0, 0], ["V", "4c", 0.25, 0.25, 0.25], ["S", "8h", 0, 0.044, 0.2586], ["S", "8i", 0.2355, 0.25, 0.0009]], "relaxed_in": "r²SCAN", "starting_structure": "a calculated one from the Alexandria database"}, "values": {"mean_charges_e": {"Ag": 0.47, "Pa": 2.31, "V": 1.38, "S": -1.04}, "mean_basin_volumes_Å3": {"Ag": 21.0, "Pa": 18.9, "V": 10.8, "S": 25.4}}, "ground_state": {"method": "r²SCAN", "program": "our DFT code", "energy_above_hull_meV_per_atom": 0, "magnetic_order": "antiferromagnetic"}, "notes_on_the_results": {"notes": ["The remaining notes are on the crystal's structure and ground state.", "In its magnetic order, a distortion shifts atoms by up to 0.03 Å, which is averaged out in the structure that is given.", "The ground state's band edges weren't searched for again with spin–orbit coupling, so its gap with that may be too wide.", "Without a U, the gap in r²SCAN of a compound with moments on an open d shell can be several times too narrow."]}, "run_times": {"this_property": ["Our DFT code, r²SCAN single point with Bader charges (56 atoms, 32 k-points, spin-polarised): 2.9 min on 16 vCPUs (Intel Xeon)."]}}